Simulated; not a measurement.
{"formula": "Sr2ZnInO5", "space_group": "Cmc2_1", "property": "effective masses", "method": {"name": "r²SCAN without spin–orbit coupling or phonons, as the bare bands' conductivity masses, averaged over each edge's carriers at 300 K", "program": "The DFT code and BoltzTraP2 26.3.1"}, "notes": ["A carrier's mass is the harmonic mean over directions.", "The distance to the next band is the least at one k-point, among the states within 0.1 eV of the edge.", "A density-of-states mass is that of one band with both spins which would hold as many carriers.", "Spin–orbit coupling on its heavy atoms can change the masses markedly.", "The moments are held in their order, which a real crystal may have lost at 300 K. Another order, even of nearly the same energy, can halve or double a heavy mass.", "Coordinates of k are in the reciprocal axes of the conventional cell.", "The remaining notes are on the crystal's structure and ground state.", "Where the moments lie on non-metals, the gap in r²SCAN can be far narrower than a hybrid functional's.", "r²SCAN can choose the wrong magnetic order, or give one to a crystal that really has none."], "caution": "Some of these results are doubtful; see the notes after them.", "values": {"electron_mass_mₑ": 3.7, "electron_masses_by_direction_mₑ": {"along b": 2.7, "along c": 3.2, "along a": 8.1}, "electron_density_of_states_mass_mₑ": 3.0, "effective_density_of_conduction_states_at_300_K_per_cm3": 1.3e+20, "conduction_bottom_at": "near k = (0, 0.67, 0)", "distance_to_the_next_conduction_band_of_its_spin_eV": 0.0, "distance_to_the_conduction_bottom_of_the_other_spin_eV": 2.37, "hole_mass_mₑ": 2.5, "hole_masses_by_direction_mₑ": {"along c": 2.3, "along b": 2.4, "along a": 2.8}, "hole_density_of_states_mass_mₑ": 2.1, "effective_density_of_valence_states_at_300_K_per_cm3": 7.9e+19, "valence_top_at": "near k = (0, 0.67, 0)", "distance_to_the_next_valence_band_of_its_spin_eV": 0.0, "distance_to_the_valence_top_of_the_other_spin_eV": 0.17}, "structure": {"cell": {"a": 3.423, "b": 13.757, "c": 10.379}, "sites": [["Sr", "4a", 0, 0.1191, 0], ["Sr", "4a", 0, 0.1303, 0.3854], ["Zn", "4a", 0, 0.4903, 0.2047], ["In", "4a", 0, 0.2006, 0.6751], ["O", "4a", 0, 0.0445, 0.6332], ["O", "4a", 0, 0.295, 0.0377], ["O", "4a", 0, 0.3202, 0.3162], ["O", "4a", 0, 0.3569, 0.6946], ["O", "4a", 0, 0.4873, 0.3944]], "relaxed_in": "r²SCAN", "starting_structure": "a calculated one from the Alexandria database"}, "ground_state": {"method": "r²SCAN", "program": "dft", "energy_above_hull_meV_per_atom": 97, "magnetic_order": "ferromagnetic", "kind_of_order_is_decided_in_this_method": false}, "notes_on_the_results": {"notes": ["The gap of these bands, 0.55 eV, is well under HSE06's, 1.69, so their edges may be other states than the real ones, or have other shapes.", "The remaining notes are on the crystal's structure and ground state.", "The magnetic order is undecided, since the lowest states are too close to rank with confidence.", "The gap depends on the order: in r²SCAN and on the same k-points, another state, with opposed spins and no net moment, has a gap that is 0.16 eV wider."], "on_the_method": {"known_error": "We have no test on magnets or on bands as narrow as its electrons', whose masses depend strongly on the functional, and whose real carriers often hop as small polarons."}}, "run_times": {"this_property": ["r²SCAN single point with band energies, 6 runs (18 atoms, 180 k-points, spin-polarised): from 15 s (bands at 2 k-points) to 1.7 min (bands at 320 k-points) on 16 vCPUs (AMD EPYC), summing to 4.9 min.", "BoltzTraP2, band interpolation and Boltzmann transport (18 atoms, 14 bands, 473 irreducible k-points): 7 s on 4 vCPUs (AMD EPYC).", "Together these used 79 vCPU-minutes."]}}